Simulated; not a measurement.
{"title": "HF breaking the Si–O back bond of (*O)₃Si(OH), on amorphous SiO₂ with 1.4 free OH per nm², at site 1", "sort": "cleavage of a back bond", "process": "chemical etching, by neutral molecules or atoms in a vacuum, with no ions, light or solvent", "equation": "(*O)₃Si(OH) + HF(g) → (*O)₂SiF(OH) + *OH", "notation": "A star marks an atom that is bound to the rest of the solid, a dot a dangling bond, and (g) one molecule or atom in the gas.", "surface": "amorphous SiO₂ with 1.4 free OH per nm². The values are those of this slab's site 1 alone, and a glass's other sites can differ widely, even with the same formula.", "molecules": ["HF, hydrogen fluoride"], "series": [{"series": "A molecule breaks one of a surface atom's bonds (the proton's relay: none; the surface: amorphous SiO₂ with 1.4 free OH per nm²; the site: 1; the bond: to *O (a back bond); the atom's end groups: (OH); the atom's bonds to the solid: 3)", "what_changes": "the etchant", "here": "HF"}, {"series": "A molecule breaks one of a surface atom's bonds (the etchant: HF; the surface: amorphous SiO₂ with 1.4 free OH per nm²; the site: 1; the bond: to *O (a back bond); the atom's end groups: (OH); the atom's bonds to the solid: 3)", "what_changes": "the proton's relay", "here": "none"}, {"series": "A molecule breaks one of a surface atom's bonds (the etchant: HF; the proton's relay: none; the surface: amorphous SiO₂ with 1.4 free OH per nm²; the site: 1; the bond: to *O (a back bond); the atom's bonds to the solid: 3)", "what_changes": "the atom's end groups", "here": "(OH)"}, {"series": "A molecule breaks one of a surface atom's bonds (the etchant: HF; the proton's relay: none; the atom's end groups: (OH); the atom's bonds to the solid: 3; the kind of bond: one to the solid)", "what_changes": "the surface and its site, and where an atom has unlike bonds the one that breaks", "here": "amorphous SiO₂ with 1.4 free OH per nm²; site 1; (*O)₃Si(OH); bond to *O (a back bond)"}], "method": {"slab": "The slab was cut from a glass that the learned potential PET-MAD-S 1.6 quenched from the melt, and that r²SCAN+rVV10 relaxed to zero stress. Its lower part is held, and the cut bonds there are capped with H or OH. That potential chose which silanols to condense, and annealed the top, and r²SCAN+rVV10 then chose among several forms. For this record DFT relaxed all but the 34 held atoms of the slab's 95 (Si₂₉H₈O₅₈), in a periodic cell of 12.05 by 12.04 Å at 91° (1.45 nm²) that is 25 Å high. The cell's sides and the held atoms' places were set beforehand, with our DFT code, another plane-wave PAW code.", "dft": "Plane-wave PAW DFT in VASP 6.6.1, with a cutoff of 500 eV, the Γ point alone, Gaussian smearing of 0.01 eV and a dipole correction. Each gas is one molecule in a box, at the same cutoff. The PAW datasets are VASP's F_GW_new, H_GW, O_GW_new and Si, whose projectors are applied in real space on slabs. Structures were converged on r²SCAN+rVV10's own forces, to 0.03 eV/Å unless a doubt says otherwise, by our optimiser, in which a learned potential only chooses the next point. Each energy is then a single point from a fresh start, with its total moment held at a whole number. Where a closed shell on a slab had orbitals that polarise easily, or a narrow gap, a start with opposed moments was tried too, and a triplet if that won, if the gap was narrow or, in r²SCAN+rVV10, if one atom had filled and empty levels close together. A molecule with a small gap was tried at other total moments. Other methods began from r²SCAN+rVV10's moments, and on a slab kept an open shell's total. The lowest state is given, and that search can miss a lower one. The values in HSE06-D3(BJ), rev-vdW-DF2 and RPBE are such single points on r²SCAN+rVV10's structures, and not those methods' own minima or saddles. RPBE has no dispersion term, so can put a state that dispersion binds, as it does a large adsorbed molecule, far too high. Short launches in RPBE start each run, seed its spins, and print the charges of r²SCAN+rVV10's orbitals, which they then hold still. Their energies and forces, of which VASP can warn, aren't used. HSE06's exact exchange is on VASP's coarser grid (PRECFOCK = Fast), which by an estimate puts about 1% of such cases off by 0.02 to 0.05 eV, or over 10% of a small value.", "search": "Paths were searched with the potential PET-MAD (PET-MAD-S 1.6, learned from r²SCAN without spin), with D3(BJ) added. From 3 choices of reacting atoms it relaxed 179 poses with the bonds half made, tried to climb from 26 of them to saddles, and drove the bonds from 16 other starts, and found 39 paths, repeats included. 7 of the lowest paths were then tried in DFT. The record gives one that runs downhill from the gas if there is one, and otherwise the lowest, preferring those without side reactions. Each saddle has a negative curvature in DFT, and was followed down on both sides. A lower path, or another reaction altogether, may exist. Any barrier between the gas and the path's start wasn't searched for in DFT. Beside those counts, a second search from 40 new starts, with another learned potential, offered DFT two further paths. The path that is given came from it. The lowest product was also sought by a second search, from new starts. DFT also relaxed 2 adsorbed forms that an earlier search had met on this surface, for this step or another. That gave the adsorbed complex.", "zero_point_terms": "They are harmonic, from the vibrations of 9 atoms at and around the reacting bonds, with all the others held. DFT's are from central differences of 0.03 Å, which soften the turning of an X–H, so that a free H₂'s or HF's reads up to about 200i cm⁻¹. "}, "known_errors": ["Where 17 saddles from the same search were set against experiments, mostly for small molecules on silicon and metals, r²SCAN+rVV10's energy from the gas was off by 0.38 eV on average (70% of their mean size), and too low in 16. Against seven measured activation energies of eliminations from silanes, halodisilanes and germanes in the gas, r²SCAN+rVV10 with zero-point terms was off by 0.18 eV on average (8%), and missed our mark on the changes between like reactions (0.28 eV off, or about 100% of their mean size). On those molecules ωB97M-V (7%) and CCSD(T) (5%) met our marks. The highest step of one atom's removal didn't predict the measured activation energies of eight whole etches of Si and SiO₂, and missed our mark. Three of those, all by halogens or their atoms, had a stage for which no path to a stable product was found, and the other five were off by 0.8 eV on average (about 80%). These checks, and any counts of repeated searches, are from calculations in our DFT code, another code. The quickest 26 of 28 steps that were searched afresh in both codes had the same sort of outcome, though in one a search found only a part of the path. Their r²SCAN+rVV10 barriers and other energies differed by a mean 0.018 eV (under 2%), and by at most 0.05 eV but for two reaction energies (0.13 and 0.28 eV), whose searches probably found different products. The other 2 weren't compared.", "In a random 44 steps with a whole barrier, a harder search from another seed moved that by a mean 0.04 eV (3%), and lowered no highest saddle by over 0.05 eV, but in two it found only a barrier 0.3 or 0.5 eV (5 or 48%) higher. Of eight with a partial or stray path, it lowered one by 1.05 eV (75% of those barriers' mean). Of 11 with no barrier, it gave a saddle in one. ", "Energies are electronic ones, extrapolated to no smearing, with no zero-point, thermal or entropy terms and no spin–orbit coupling. They hold for this slab and coverage, and the slab's size wasn't varied for this case."], "doubts": ["This is one patch of 1.5 nm² of one glass, whose sites differ from each other and from other patches'. It has strained small rings, and hollows about 5 Å deep. Its two silanols are a vicinal pair, with no hydrogen bond. One top Si is strongly flattened, and may be unusually reactive."], "reacting_bonds": {"mechanism_searched": "The reacting Si atom gains F, and the O atom from which it parts gains H.", "site_and_mechanism": "directly", "bonds_to_form": ["Si79–F96", "O80–H97"], "bonds_to_break": ["F96–H97", "Si79–O80"]}, "outcome": "One saddle was found on the path.", "values": [{"quantity": "barrier"}, {"quantity": "saddle's energy from the gas", "definition": "The energy of the saddle less that of the reactants apart. It's negative where the saddle lies below the gas's level.", "eV": {"r²SCAN+rVV10": 0.25, "HSE06-D3(BJ)": 0.42, "rev-vdW-DF2": 0.33, "RPBE": 0.81}, "agreement": "The slab's 3 methods with dispersion agree on the sign, and span 0.17 eV, or 68% of r²SCAN+rVV10's value. RPBE, without dispersion, has the same sign as r²SCAN+rVV10.", "zero_point_term_to_add_eV": {"r²SCAN+rVV10": 0.02}}, {"quantity": "reverse barrier"}, {"quantity": "adsorption energy"}, {"quantity": "reaction energy", "definition": "The energy of the path's end less that of the reactants apart. It's negative where the step releases energy. The product is the minimum in which this path ends, and may not be the lowest.", "eV": {"r²SCAN+rVV10": -2.02, "HSE06-D3(BJ)": -1.94, "rev-vdW-DF2": -1.68, "RPBE": -1.37}, "agreement": "The slab's 3 methods with dispersion agree on the sign, and span 0.34 eV, or 17% of r²SCAN+rVV10's value. RPBE, without dispersion, has the same sign as r²SCAN+rVV10.", "zero_point_term_to_add_eV": {"r²SCAN+rVV10": 0.1}}, {"quantity": "reaction energy to the lowest product found", "definition": "The same equation's energy, to the lowest product of a separate search over sites and conformers, which a learned potential proposed and DFT relaxed. No path to that product was calculated. This case's series take this value. Its route or site: directly. In it Si79 is bonded to F96, O70, O94 and O68; O80 is bonded to H97 and Si75; F96 is bonded to Si79; H97 is bonded to O80.", "eV": {"r²SCAN+rVV10": -2.13, "HSE06-D3(BJ)": -2.04, "rev-vdW-DF2": -1.77, "RPBE": -1.4}, "agreement": "The slab's 3 methods with dispersion agree on the sign, and span 0.36 eV, or 17% of r²SCAN+rVV10's value. RPBE, without dispersion, has the same sign as r²SCAN+rVV10."}], "states": {"about": "All of these are r²SCAN+rVV10's, unless a key names another method. An atom's number is its place in the cell, and a bonded neighbour is any atom within about 1.3 times the sum of the covalent radii, which at a saddle can be a mere contact. Energies count from the surface before the step, with any arriving gas far away. An imaginary wavenumber is from DFT's curvature along a direction that the optimiser's model gave, so its size is roughly a lower limit. Stiff vibrations are the harmonic ones above 1300 cm⁻¹, of the atoms around the reacting bonds alone. A slab's gap and edges are those of the whole thin slab at its k-points, surface states and underside included, so they aren't the material's own. Where a molecule has no bound empty level, its LUMO is a state of its box. The dipole is the whole cell's, and is positive where its positive end is on top. Bader's charges are from VASP's smooth valence density, in basins that critic2 found, and in tests lay up to 0.23 e from those of our DFT code (about 6% of Si's, and 10% of H's). ", "in_order": [{"state": "the surface before the step", "is": "a minimum", "lengths_Å": {"Si79–O80": 1.66}, "stiff_vibrations_per_cm": [3847], "bonded_neighbours_Å": {"Si79": "O94 1.62, O70 1.63, O68 1.65, O80 1.66", "O80": "Si79 1.66, Si75 1.66"}, "bader_charges_e": {"Si79": 3.23, "O80": -1.61}, "gap_eV": {"r²SCAN+rVV10": 5.79, "HSE06-D3(BJ)": 6.9}, "band_edges_from_the_vacuum_eV": {"r²SCAN+rVV10": {"highest_filled": -8.0, "lowest_empty": -2.21}, "HSE06-D3(BJ)": {"highest_filled": -8.95, "lowest_empty": -2.05}}, "dipole_e_Å": -0.42, "angles_deg": {"Si79–O80–Si75": 124}}, {"state": "the arriving gas", "is": "a molecule of HF", "lengths_Å": {"F96–H97": 0.92}, "stiff_vibrations_per_cm": [4055], "bonded_neighbours_Å": {"F96": "H97 0.92", "H97": "F96 0.92"}, "bader_charges_e": {"F96": -0.77, "H97": 0.77}, "homo_lumo_gap_eV": {"r²SCAN+rVV10": 9.72, "HSE06-D3(BJ)": 10.73}}, {"state": "the adsorbed complex", "is": "a minimum off the path, the lowest that was found with the gas whole, which may lie at another site", "lengths_Å": {"F96–H97": 0.96, "H97–O78": 1.61, "F96–H95": 1.76}, "stiff_vibrations_per_cm": [3285, 3631], "bonded_neighbours_Å": {"O78": "Si74 1.64, Si71 1.71", "H95": "O94 0.97", "F96": "H97 0.96", "H97": "F96 0.96"}, "bader_charges_e": {"O78": -1.6, "H95": 0.71, "F96": -0.8, "H97": 0.76, "sum over the atoms from the gas": -0.04}, "gap_eV": {"r²SCAN+rVV10": 5.79, "HSE06-D3(BJ)": 6.92}, "dipole_e_Å": -0.76, "other_bonds_since_the_reactants": "O50–Si71 formed"}, {"state": "the path's start", "is": "a minimum", "energy_eV": -0.43, "lengths_Å": {"Si79–F96": 3.31, "O80–H97": 1.78, "F96–H97": 0.94, "Si79–O80": 1.69}}, {"state": "the saddle", "is": "a saddle", "energy_eV": 0.25, "lengths_Å": {"Si79–F96": 2.13, "O80–H97": 1.25, "F96–H97": 1.11, "Si79–O80": 1.84}, "angles_deg": {"H97–F96–Si79": 72, "O80–Si79–F96": 67, "F96–H97–O80": 139, "Si79–O80–H97": 82}, "imaginary_wavenumber_per_cm": 469, "stiff_vibrations_per_cm": [1829, 3830], "bonded_neighbours_Å": {"Si79": "O94 1.63, O70 1.64, O68 1.64, O80 1.84, F96 2.13", "O80": "H97 1.25, Si75 1.68, Si79 1.84", "F96": "H97 1.11, Si79 2.13", "H97": "F96 1.11, O80 1.25"}, "bader_charges_e": {"Si79": 3.22, "O80": -1.54, "F96": -0.8, "H97": 0.7, "sum over the atoms from the gas": -0.1}, "gap_eV": {"r²SCAN+rVV10": 5.82, "HSE06-D3(BJ)": 6.92}, "dipole_e_Å": -0.4}, {"state": "the path's end", "is": "a minimum", "energy_eV": -2.02, "lengths_Å": {"Si79–F96": 1.6, "O80–H97": 0.96, "F96–H97": 1.99, "Si79–O80": 3.67}, "stiff_vibrations_per_cm": [3837, 3858], "bonded_neighbours_Å": {"Si79": "O70 1.60, O94 1.61, O68 1.62, F96 1.60", "O80": "H97 0.96, Si75 1.61", "F96": "Si79 1.60", "H97": "O80 0.96"}, "bader_charges_e": {"Si79": 3.25, "O80": -1.47, "F96": -0.86, "H97": 0.68, "sum over the atoms from the gas": -0.18}, "gap_eV": {"r²SCAN+rVV10": 6.0, "HSE06-D3(BJ)": 7.11}, "dipole_e_Å": -0.38}]}, "structures": {"about": "Positions in Å of the reacting groups and the atoms that hold them, with the vacuum along +z. The minima and saddles are r²SCAN+rVV10's. The slab is periodic in its plane, so two bonded atoms may be printed a cell apart.", "the path's start": "O68 11.74 6.08 13.29; O70 9.86 5.95 15.10; Si75 13.22 8.58 14.40; Si79 11.43 6.26 14.90; O80 12.05 7.77 15.33; O94 12.31 5.24 15.80; F96 9.63 8.85 15.90; H97 10.54 8.61 15.77", "the saddle": "O68 11.69 6.26 13.30; O70 9.84 5.60 15.06; Si75 13.30 8.62 14.40; Si79 11.28 6.36 14.89; O80 12.16 7.90 15.40; O94 12.25 5.45 15.83; F96 10.03 8.09 14.84; H97 11.03 8.40 15.21", "the path's end": "O68 11.58 6.00 13.17; O70 9.60 4.94 14.70; Si75 13.32 8.73 14.67; Si79 10.97 5.77 14.65; O80 12.85 8.51 16.20; O94 12.12 5.09 15.55; F96 10.60 7.22 15.22; H97 11.99 8.10 16.33"}, "run_times": ["search for the lowest product with the learned potential PET-MAD and D3(BJ) (97 atoms): 426 s on 16 vCPUs (AMD EPYC).", "search for the step's paths with the learned potential PET-MAD and D3(BJ) (97 atoms): 2,171 s on 16 vCPUs (AMD EPYC).", "starts for a second search with the learned potential PET-MAD and D3(BJ) (97 atoms): 370 s on 8 vCPUs (AMD EPYC).", "searches for saddles and their ends with a learned potential, and not DFT (97 atoms): 80 s on one shared H100.", "single points on a second search's paths with the learned potential PET-MAD and D3(BJ) (97 atoms): 148 s on 4 vCPUs (AMD EPYC).", "first guesses at the step's saddles with the learned potential PET-MAD and D3(BJ) (97 atoms): 394 s on 16 vCPUs (AMD EPYC).", "relaxations with a learned potential, and not DFT (97 atoms): 60 s on one shared H100.", "checks of the proposed structures with the learned potential PET-MAD and D3(BJ) (97 atoms): 28 s on 8 vCPUs (AMD EPYC).", "single points of a molecule or a capped cluster in HSE06-D3(BJ), ωB97M-V, r²SCAN+rVV10, in a triple-zeta basis, in PySCF (30 atoms): 306 s on 16 vCPUs (Intel Xeon).", "single points of a molecule or a capped cluster in HSE06-D3(BJ), ωB97M-V, r²SCAN+rVV10, in a triple-zeta basis, in PySCF (2 atoms): 10 s on 8 vCPUs (AMD EPYC)."]}